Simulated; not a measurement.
{"formula": "Sc4SiN2S", "space_group": "P-6m2", "property": "optical response and colour of a metal", "method": {"name": "r²SCAN", "program": "dft", "known_error": "In our tests on 21 metals, its reflectance near 633 nm missed the measured one by 4 percentage points in the median, but by 19 to 28 in copper, TiN and AuAl₂, and in an earlier test by 38 in VN."}, "notes": ["The spectrum is that of independent particles, without local fields or spin–orbit coupling. The free electrons' damping isn't calculated, but taken as 0.1 eV. The transitions between bands are smeared by 0.1 eV, and their lifetimes, which would smooth peaks and dips, are left out.", "A reflectance is a flat surface's at normal incidence, and the colour is that of its mirror reflection in daylight. They and ε are means over polarisations. The film is free-standing and has that mean ε, and the sunlight is AM1.5G. The sphere is far smaller than the wavelength, and a value for a range is a mean over photon energy.", "The lowest plasmon is taken as the first energy at which ε₁ rises through zero with an ε₂ under 2, or under 5 if that zero is sharp. The strongest peak of energy loss can lie far higher. Over 8 eV ε₁ often grazes zero, so the plasmon can be many eV wide, and another zero could have counted. Its energy hasn't been tested against measurement."], "structure": {"cell": {"a": 3.297, "c": 12.521}, "sites": [["Sc", "2g", 0, 0, 0.3589], ["Sc", "2h", "1/3", "2/3", 0.1658], ["Si", "1a", 0, 0, 0], ["N", "2i", "2/3", "1/3", 0.2651], ["S", "1d", "1/3", "2/3", 0.5]], "relaxed_in": "r²SCAN", "starting_structure": "a calculated one from the Open Quantum Materials Database"}, "values": {"unscreened_plasma_energy_of_free_electrons_eV": 3.41, "least_unscreened_plasma_energy_over_polarisations_eV": 0.84, "polarisation_of_plasmon_and_onset": "across c", "lowest_plasmon_eV": 14.64, "interband_onset_eV": null, "reflectance_percent": {"450 nm": 40, "550 nm": 45, "633 nm": 49, "650 nm": 50}, "permittivity_at_633_nm": {"ε1": 1.4, "ε2": 9.0}, "interband_ε2": {"0.5 eV": 12, "0.75 eV": 17, "1 eV": 20, "1.25 eV": 34, "1.5 eV": 16, "2 eV": 8.7, "3 eV": 7.5, "5 eV": 7.2}, "colour_CIELAB": {"L*": 73, "a*": -1, "b*": 6, "C*": 6}, "sunlight_absorbed_by_an_opaque_piece_percent": 51, "daylight_through_a_10_nm_film_percent": 40, "width_of_hyperbolic_range_eV": 0.2, "absorption_of_a_small_sphere_in_water_um2_per_um3": {"400 to 700 nm": 23, "700 to 1350 nm": 5.3}, "mean_interband_ε2_from_800_to_2500_nm": 21}, "ground_state": {"method": "r²SCAN", "program": "dft", "energy_above_hull_meV_per_atom": 117, "magnetic_order": "none"}, "notes_on_the_results": {"notes": ["The free electrons' plasma energy is 3.41 eV (4.1 across c and 0.8 along c). The plasmon is given for light polarised across c, where the crystal conducts best. That polarisation's ε₁ first rises through zero at 0.71 eV, but with an ε₂ of 17 that is too damped to count as a plasmon. The lowest zero that is sharp, or has little loss, is the plasmon at 14.64 eV.", "Up to 8 eV, the mean ε₂ of the transitions between bands has local peaks of 34 at 1.2 eV, 12 at 2.5 eV and 7.7 at 6.5 eV. For light polarised across c, the ε₂ of the transitions between bands is already over 1 at 0.3 eV, the lowest energy that is looked at, so no onset is given. A clear window, in which it stays under 1 just above the plasmon, is looked for only where the plasmon lies under 5 eV.", "At 633 nm, by axis, ε is −4.9 + 10i across c and 14 + 6.9i along c. Depending on the polarisation, it reflects 55% across c and 37% along c, a contrast of 18 points.", "Between 0.5 and 5 eV, a small sphere of it in water absorbs with its most prominent peak at 3.16 eV, where its cross-section for each volume is 40 μm² per μm³ and ε is −0.29 + 6.0i for the polarisation that absorbs most. The sphere's plasmon needs ε₁ near −3.5 and a small ε₂.", "From 0.3 eV, the lowest energy that is looked at, to 0.50 eV the crystal is hyperbolic: ε₁ is negative for one polarisation and positive for another, and in both larger in size than ε₂. The loss matters least at 0.36 eV, where ε is −96 + 38i across c and 27 + 14i along c. Its upper end is set by the positive ε₁, and just beyond it ε is 25 + 26i along c."]}, "run_times": {"this_property": ["r²SCAN single point with independent-particle optics (8 atoms, 676 k-points, 90 bands, k·p interpolation between the k-points): 90 s on 4 vCPUs (Intel Xeon)."]}}